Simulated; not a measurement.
{"formula": "AuZn", "space_group": "P2_13", "property": "Bader charges", "method": {"name": "r²SCAN, with Bader's analysis of the density", "program": "our DFT code", "known_error": "In our tests on over 100 crystals, our DFT code's and VASP's mean charges of an element differed by 0.01 e in the median, and by about 0.3 e at most, in perchlorates, where our DFT code's match a calculation with all the electrons."}, "notes": ["A Bader charge is not an oxidation state: in a salt it's usually smaller, and in an alloy it also counts how the atoms share the space.", "Our own script averages the atoms' charges, and gives any maximum of the density on a bond between two like atoms of a non-metal or metalloid to those atoms.", "Electrons between the atoms, as in an electride, count as an atom's unless the density has a maximum there.", "The values leave out spin–orbit coupling."], "values": {"mean_charges_e": {"Au": -0.59, "Zn": 0.59}, "mean_basin_volumes_Å3": {"Au": 20.0, "Zn": 11.7}}, "structure": {"cell": {"a": 5.026}, "sites": [["Au", "4a", 0.3482, 0.3482, 0.3482], ["Zn", "4a", 0.6538, 0.6538, 0.6538]], "relaxed_in": "r²SCAN", "starting_structure": "a calculated one from the Alexandria database"}, "ground_state": {"method": "r²SCAN", "program": "our DFT code", "energy_above_hull_meV_per_atom": 0, "magnetic_order": "none"}, "run_times": {"this_property": ["Our DFT code, r²SCAN single point with Bader charges (8 atoms, 686 k-points): 24 s on 4 vCPUs (AMD EPYC)."]}}